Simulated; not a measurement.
{"material": "amorphous Al₂O₃ on Ge", "family": "amorphous oxides melted in DFT on cubic channels", "design": {"channel": "Ge", "host": "Al", "guest": null, "share": 0.1, "nitrogen": 0}, "what": "one periodic stack of amorphous Al₂O₃ and Ge(001), with two interfaces", "formula": "Al60Ge88O106", "method": "A stack is periodic, with two abrupt interfaces on Ge(001), and has no native oxide, interlayer, hydrogen or fixed charge. The insulator has just enough extra anions to take the electrons of the faces' cut bonds. The insulator was first melted and quenched between the faces by the learned potential PET-MAD. It was melted again by Langevin dynamics in r²SCAN (420 eV, Γ point, steps of 3 fs, every mass set to 25 u), for 3.6 ps at 4500 K, and cooled over 8.1 ps. The channel was held as the potential had left it, and its outer three planes were freed below 1100 K. Then r²SCAN relaxed it for up to about eight steps at one k-point, with the channel's inner planes held, and lined up the two sides by the potentials at their atoms. The insulator's edges are medians over 6 cells of the glass alone, which PET-MAD quenched and r²SCAN relaxed. They are from PBE0 with 1/ε∞ of exact exchange, in one snapshot of PET-MAD's zero-point and 300 K vibrations. The channel's edges are HSE06's at r²SCAN's lattice, with the valence edge raised as spin–orbit coupling raises r²SCAN's. The code is our DFT code, but for the channel's lattice and spin–orbit shift and the glass's ε∞, which are VASP's.", "check_against_measurements": {"summary": "This method failed its check, on eight pairs whose measured values were already known, all by internal photoemission in one group. The insulator's conduction edge over the channel's valence edge was 0.46 eV off about its mean miss (root mean square), where 0.35 was asked. The same stacks gave about 0.6 without the DFT melt, and one value for every pair would give 0.22. The edge lay 0.4 eV too low on silicon, on average, with ZrO₂'s 0.9 eV too low, and 0.4 eV too high on Ge and GaAs. Barriers for holes weren't scored. The channel's gap, which the barrier for electrons subtracts, is unchecked, as are the density, the permittivity and the bonds.", "properties": {}}, "caveats": ["The channel's faces keep much of the shape that the potential gave them. In trials, about three quarters of silicon's bonds to the insulator outlasted the DFT melt, and a third of Ge's and GaAs's. A silica-rich glass may melt only in part, as half or more of a silica layer's bonds outlasted it too.", "A stack has a gap if r²SCAN gives it over 0.3 eV at its one k-point. The others are averaged in, and the mean is unsound if they are the majority.", "By our own rule, a cell is partly crystallised if its cations' strongest Bragg peak is over half a perfect crystal's. Glassy ones have 0.15 to 0.4 of it, and some lie between.", "The hybrid's gaps of these glasses can miss those of real films by about 2 eV either way. Silica's is 9.9 eV against a measured 8.9 (Afanas'ev and Stesmans, 2000)."], "against_photoemission": "In this design's mean, the insulator's conduction edge over the channel's valence edge is 0.40 eV above one group's measured value, and the barrier for holes is 0.80 eV above what follows from that group's gap of the insulator. Without the DFT melt, the insulator's conduction edge over the channel's valence edge is 0.47 eV above one group's measured value, and the barrier for holes is 0.73 eV above what follows from that group's gap of the insulator.", "this_stack": {"electron_barrier_ev": 2.754, "hole_barrier_ev": 3.878, "r2scan_gap_at_one_k_point_ev": 0.337}, "mean_of_all_stacks": {"electron_barrier_ev": 2.633, "hole_barrier_ev": 3.999, "percent_with_a_gap": 80.0}, "partly_crystallised": false, "strongest_bragg_peak_of_the_cations": 0.15, "mean_atom_of_the_channel_faces": {"bonds_to_insulator_anions": 2.062, "bonds_to_insulator_cations": 0.188, "bonds_along_the_face": 0.0, "share_with_under_four_bonds": 0.0}, "largest_force_left_ev_angstrom": 0.119, "without_the_dft_melt": {"electron_barrier_ev": 3.062, "hole_barrier_ev": 3.57}, "share_of_face_bonds_that_outlasted_the_dft_melt": 0.29, "share_of_insulator_bonds_that_outlasted_it": 0.1, "oxygen_oxygen_bonds": 0, "structure_from_learned_potential": {"lattice_angstrom": [[11.361, 0.0, 0.0], [0.0, 11.361, 0.0], [0.0, 0.0, 32.074]], "sites_fractional": [["Ge", 0.0361, 0.0423, 0.441], ["Ge", 0.2787, 0.2309, 0.4425], ["Ge", 0.0168, 0.5653, 0.4644], ["Ge", 0.2536, 0.7328, 0.4434], ["Ge", 0.5679, 0.049, 0.4381], ["Ge", 0.7234, 0.214, 0.4546], ["Ge", 0.5496, 0.5185, 0.4434], ["Ge", 0.7428, 0.7427, 0.4306], ["Ge", 0.14, 0.3864, 0.4078], ["Ge", 0.4028, 0.1217, 0.3939], ["Ge", 0.1323, 0.8749, 0.4016], ["Ge", 0.3937, 0.6228, 0.3999], ["Ge", 0.6428, 0.36, 0.4008], ["Ge", 0.8704, 0.1376, 0.4014], ["Ge", 0.6289, 0.8852, 0.3923], ["Ge", 0.8949, 0.6178, 0.3991], ["Ge", 0.0068, 0.2603, 0.358], ["Ge", 0.2562, 0.0009, 0.3557], ["Ge", 0.0068, 0.7538, 0.3554], ["Ge", 0.2574, 0.502, 0.3565], ["Ge", 0.5085, 0.2602, 0.3523], ["Ge", 0.7616, 0.0069, 0.3528], ["Ge", 0.5015, 0.7539, 0.3534], ["Ge", 0.7579, 0.4969, 0.3563], ["Ge", 0.125, 0.125, 0.3099], ["Ge", 0.375, 0.375, 0.3099], ["Ge", 0.125, 0.625, 0.3099], ["Ge", 0.375, 0.875, 0.3099], ["Ge", 0.625, 0.125, 0.3099], ["Ge", 0.875, 0.375, 0.3099], ["Ge", 0.625, 0.625, 0.3099], ["Ge", 0.875, 0.875, 0.3099], ["Ge", 0.0, 0.0, 0.2657], ["Ge", 0.25, 0.25, 0.2657], ["Ge", 0.0, 0.5, 0.2657], ["Ge", 0.25, 0.75, 0.2657], ["Ge", 0.5, 0.0, 0.2657], ["Ge", 0.75, 0.25, 0.2657], ["Ge", 0.5, 0.5, 0.2657], ["Ge", 0.75, 0.75, 0.2657], ["Ge", 0.125, 0.375, 0.2214], ["Ge", 0.375, 0.125, 0.2214], ["Ge", 0.125, 0.875, 0.2214], ["Ge", 0.375, 0.625, 0.2214], ["Ge", 0.625, 0.375, 0.2214], ["Ge", 0.875, 0.125, 0.2214], ["Ge", 0.625, 0.875, 0.2214], ["Ge", 0.875, 0.625, 0.2214], ["Ge", 0.0, 0.25, 0.1771], ["Ge", 0.25, 0.0, 0.1771], ["Ge", 0.0, 0.75, 0.1771], ["Ge", 0.25, 0.5, 0.1771], ["Ge", 0.5, 0.25, 0.1771], ["Ge", 0.75, 0.0, 0.1771], ["Ge", 0.5, 0.75, 0.1771], ["Ge", 0.75, 0.5, 0.1771], ["Ge", 0.125, 0.125, 0.1328], ["Ge", 0.375, 0.375, 0.1328], ["Ge", 0.125, 0.625, 0.1328], ["Ge", 0.375, 0.875, 0.1328], ["Ge", 0.625, 0.125, 0.1328], ["Ge", 0.875, 0.375, 0.1328], ["Ge", 0.625, 0.625, 0.1328], ["Ge", 0.875, 0.875, 0.1328], ["Ge", 0.0063, 0.999, 0.091], ["Ge", 0.2428, 0.2586, 0.0886], ["Ge", 0.9975, 0.5039, 0.0855], ["Ge", 0.2506, 0.7509, 0.0853], ["Ge", 0.4985, 0.9994, 0.0864], ["Ge", 0.7509, 0.2491, 0.0882], ["Ge", 0.4986, 0.5006, 0.0873], ["Ge", 0.7473, 0.7514, 0.0875], ["Ge", 0.1188, 0.3786, 0.0398], ["Ge", 0.3711, 0.1349, 0.0474], ["Ge", 0.129, 0.8881, 0.0433], ["Ge", 0.3788, 0.627, 0.0398], ["Ge", 0.6198, 0.3676, 0.0442], ["Ge", 0.8872, 0.1261, 0.0487], ["Ge", 0.6251, 0.8736, 0.0407], ["Ge", 0.8778, 0.6375, 0.0411], ["Ge", 0.0121, 0.2287, 0.9967], ["Ge", 0.2346, 0.0383, 0.0006], ["Ge", 0.9784, 0.7973, 0.9999], ["Ge", 0.2706, 0.4792, 0.9975], ["Ge", 0.4756, 0.2622, 0.9984], ["Ge", 0.7729, 0.9973, 0.006], ["Ge", 0.5228, 0.7293, 0.9922], ["Ge", 0.7344, 0.5092, 0.0045], ["O", 0.3185, 0.9668, 0.7219], ["O", 0.8176, 0.2767, 0.6258], ["O", 0.4265, 0.7305, 0.7495], ["O", 0.1676, 0.6004, 0.4519], ["Al", 0.929, 0.2078, 0.8935], ["Al", 0.0313, 0.9884, 0.5422], ["O", 0.7746, 0.7042, 0.5565], ["Al", 0.5296, 0.3119, 0.7878], ["Al", 0.9679, 0.4338, 0.7225], ["O", 0.1532, 0.1417, 0.4293], ["O", 0.1598, 0.4673, 0.5628], ["O", 0.9771, 0.5262, 0.9468], ["O", 0.7214, 0.1147, 0.977], ["O", 0.1074, 0.5046, 0.7044], ["Al", 0.3232, 0.9567, 0.8363], ["Al", 0.4849, 0.3005, 0.8885], ["Al", 0.5094, 0.3445, 0.698], ["O", 0.5095, 0.1933, 0.9503], ["O", 0.5162, 0.4248, 0.9168], ["O", 0.203, 0.3532, 0.6403], ["Al", 0.5164, 0.8642, 0.9021], ["Al", 0.196, 0.1164, 0.5979], ["Al", 0.3002, 0.6492, 0.7648], ["Al", 0.3511, 0.6557, 0.6308], ["Al", 0.8108, 0.5908, 0.6963], ["Al", 0.5495, 0.4515, 0.5458], ["Al", 0.447, 0.8588, 0.5061], ["Al", 0.9411, 0.1969, 0.6027], ["Al", 0.6657, 0.5353, 0.7725], ["O", 0.6705, 0.625, 0.7246], ["Al", 0.2456, 0.4813, 0.667], ["Al", 0.8962, 0.6003, 0.7987], ["O", 0.9031, 0.5185, 0.5834], ["O", 0.3781, 0.5844, 0.8687], ["O", 0.2113, 0.394, 0.862], ["Al", 0.258, 0.5259, 0.8916], ["O", 0.1697, 0.9861, 0.5682], ["Al", 0.7375, 0.3314, 0.6698], ["O", 0.9937, 0.4948, 0.8248], ["O", 0.4286, 0.9398, 0.5541], ["O", 0.938, 0.6661, 0.6717], ["O", 0.2374, 0.0902, 0.8284], ["O", 0.6071, 0.7995, 0.6084], ["Al", 0.1865, 0.8777, 0.7203], ["O", 0.682, 0.3837, 0.5583], ["O", 0.1062, 0.9201, 0.7635], ["Al", 0.5914, 0.554, 0.6342], ["O", 0.7778, 0.4653, 0.801], ["Al", 0.0199, 0.4446, 0.5483], ["Al", 0.2153, 0.2178, 0.8658], ["O", 0.2179, 0.1957, 0.7157], ["Al", 0.3083, 0.9178, 0.5876], ["Al", 0.5931, 0.9089, 0.8147], ["O", 0.936, 0.8704, 0.5413], ["O", 0.932, 0.0559, 0.581], ["Al", 0.1338, 0.7231, 0.8382], ["O", 0.3602, 0.427, 0.7015], ["Al", 0.887, 0.3684, 0.8193], ["O", 0.6335, 0.2055, 0.7935], ["Al", 0.7522, 0.9086, 0.734], ["O", 0.5294, 0.8454, 0.6933], ["O", 0.3944, 0.9514, 0.8837], ["O", 0.7994, 0.8201, 0.4724], ["Al", 0.1374, 0.248, 0.6708], ["Al", 0.6633, 0.1211, 0.9265], ["O", 0.1408, 0.6368, 0.8847], ["O", 0.6037, 0.2046, 0.8807], ["Al", 0.8159, 0.3829, 0.5806], ["Al", 0.7096, 0.1526, 0.8445], ["O", 0.0667, 0.7564, 0.9582], ["O", 0.0394, 0.1316, 0.7792], ["O", 0.5735, 0.4176, 0.7499], ["Al", 0.9164, 0.8261, 0.6744], ["O", 0.948, 0.3068, 0.5638], ["O", 0.9599, 0.3449, 0.7692], ["O", 0.3118, 0.8068, 0.4861], ["O", 0.6543, 0.2422, 0.7035], ["O", 0.1958, 0.7229, 0.7337], ["O", 0.5854, 0.806, 0.8569], ["O", 0.4848, 0.6333, 0.6634], ["O", 0.0773, 0.1615, 0.6296], ["Al", 0.3157, 0.3811, 0.751], ["Al", 0.4496, 0.1264, 0.6291], ["O", 0.6007, 0.4102, 0.657], ["Al", 0.8661, 0.7564, 0.515], ["Al", 0.3871, 0.2329, 0.5419], ["O", 0.706, 0.9784, 0.5623], ["O", 0.946, 0.2743, 0.9486], ["Al", 0.3693, 0.1287, 0.7199], ["O", 0.516, 0.0605, 0.7329], ["Al", 0.4661, 0.907, 0.7422], ["Al", 0.6271, 0.5202, 0.927], ["O", 0.9496, 0.9659, 0.8153], ["O", 0.5063, 0.9816, 0.4809], ["O", 0.3246, 0.7806, 0.6044], ["O", 0.6955, 0.6057, 0.8918], ["O", 0.3623, 0.362, 0.9821], ["O", 0.6955, 0.0097, 0.8284], ["Al", 0.8894, 0.0925, 0.7903], ["O", 0.8458, 0.2092, 0.8227], ["O", 0.3253, 0.0084, 0.9591], ["Al", 0.1424, 0.4654, 0.8168], ["O", 0.1838, 0.3572, 0.778], ["O", 0.4124, 0.2582, 0.7553], ["O", 0.2018, 0.6128, 0.8072], ["O", 0.0002, 0.4369, 0.4932], ["O", 0.1217, 0.1298, 0.9785], ["Al", 0.2743, 0.3984, 0.5876], ["O", 0.2227, 0.6366, 0.6607], ["O", 0.3446, 0.2101, 0.4908], ["O", 0.5468, 0.7525, 0.5175], ["O", 0.4386, 0.9315, 0.8002], ["O", 0.9991, 0.7246, 0.8109], ["Al", 0.8376, 0.9257, 0.5801], ["O", 0.8882, 0.8355, 0.7354], ["O", 0.5607, 0.0204, 0.6304], ["O", 0.355, 0.2024, 0.892], ["O", 0.4878, 0.7619, 0.9413], ["O", 0.7385, 0.6065, 0.643], ["O", 0.076, 0.8396, 0.6821], ["Al", 0.6661, 0.6728, 0.8458], ["Al", 0.098, 0.665, 0.6917], ["Al", 0.0825, 0.2542, 0.752], ["O", 0.071, 0.1803, 0.8765], ["O", 0.6165, 0.5982, 0.9791], ["O", 0.8324, 0.4347, 0.6919], ["Al", 0.6163, 0.719, 0.5627], ["O", 0.9815, 0.6679, 0.5021], ["O", 0.6273, 0.8686, 0.7628], ["Al", 0.5625, 0.008, 0.573], ["Al", 0.4184, 0.0726, 0.9222], ["O", 0.8809, 0.817, 0.6184], ["Al", 0.9744, 0.8472, 0.7803], ["O", 0.7578, 0.8974, 0.6786], ["O", 0.6655, 0.6203, 0.4512], ["Al", 0.6484, 0.1382, 0.7439], ["O", 0.3145, 0.0453, 0.6237], ["O", 0.5701, 0.5887, 0.8124], ["O", 0.5694, 0.9963, 0.9234], ["O", 0.8851, 0.3564, 0.8786], ["O", 0.7984, 0.1251, 0.8961], ["O", 0.3653, 0.5076, 0.7784], ["Al", 0.6173, 0.8881, 0.6512], ["O", 0.2565, 0.2344, 0.5724], ["O", 0.4165, 0.377, 0.5578], ["O", 0.3458, 0.5043, 0.6203], ["O", 0.7517, 0.4416, 0.9532], ["O", 0.5638, 0.5763, 0.5803], ["Al", 0.5333, 0.6979, 0.7105], ["O", 0.4316, 0.2116, 0.6739], ["O", 0.4888, 0.1535, 0.5744], ["O", 0.2236, 0.5358, 0.947], ["O", 0.0208, 0.2897, 0.7013], ["Al", 0.1068, 0.0138, 0.8089], ["Al", 0.846, 0.6586, 0.6056], ["Al", 0.8914, 0.4165, 0.9288], ["O", 0.4721, 0.3632, 0.835], ["O", 0.9087, 0.5768, 0.7434], ["Al", 0.0858, 0.6217, 0.9359], ["O", 0.036, 0.0528, 0.4946], ["O", 0.5212, 0.4698, 0.4927], ["O", 0.8692, 0.8952, 0.9794], ["Al", 0.4434, 0.5167, 0.8278], ["O", 0.7856, 0.0591, 0.7485], ["O", 0.193, 0.8676, 0.8354], ["O", 0.7717, 0.6895, 0.8073]]}, "structure_after_r2scan_melt": {"lattice_angstrom": [[11.361, 0.0, 0.0], [0.0, 11.361, 0.0], [0.0, 0.0, 32.074]], "sites_fractional": [["Ge", 0.0521, 0.0409, 0.4516], ["Ge", 0.2519, 0.2682, 0.4508], ["Ge", 0.0332, 0.5083, 0.4433], ["Ge", 0.2346, 0.72, 0.4492], ["Ge", 0.5425, 0.0284, 0.4436], ["Ge", 0.7577, 0.2391, 0.4368], ["Ge", 0.5252, 0.5206, 0.4408], ["Ge", 0.7355, 0.7434, 0.4435], ["Ge", 0.1383, 0.3795, 0.3962], ["Ge", 0.3878, 0.1397, 0.4078], ["Ge", 0.1358, 0.875, 0.4062], ["Ge", 0.3829, 0.6329, 0.4003], ["Ge", 0.6338, 0.3782, 0.3986], ["Ge", 0.9037, 0.1241, 0.4002], ["Ge", 0.6352, 0.8842, 0.3973], ["Ge", 0.8842, 0.6296, 0.4044], ["Ge", 0.008, 0.2569, 0.3541], ["Ge", 0.2596, 0.0049, 0.3594], ["Ge", 0.0043, 0.7602, 0.3579], ["Ge", 0.2581, 0.5069, 0.3535], ["Ge", 0.5022, 0.2551, 0.3551], ["Ge", 0.7613, 0.0066, 0.3541], ["Ge", 0.5039, 0.7606, 0.3539], ["Ge", 0.7566, 0.5078, 0.3563], ["Ge", 0.125, 0.125, 0.3099], ["Ge", 0.375, 0.375, 0.3099], ["Ge", 0.125, 0.625, 0.3099], ["Ge", 0.375, 0.875, 0.3099], ["Ge", 0.625, 0.125, 0.3099], ["Ge", 0.875, 0.375, 0.3099], ["Ge", 0.625, 0.625, 0.3099], ["Ge", 0.875, 0.875, 0.3099], ["Ge", 0.0, 0.0, 0.2657], ["Ge", 0.25, 0.25, 0.2657], ["Ge", 0.0, 0.5, 0.2657], ["Ge", 0.25, 0.75, 0.2657], ["Ge", 0.5, 0.0, 0.2657], ["Ge", 0.75, 0.25, 0.2657], ["Ge", 0.5, 0.5, 0.2657], ["Ge", 0.75, 0.75, 0.2657], ["Ge", 0.125, 0.375, 0.2214], ["Ge", 0.375, 0.125, 0.2214], ["Ge", 0.125, 0.875, 0.2214], ["Ge", 0.375, 0.625, 0.2214], ["Ge", 0.625, 0.375, 0.2214], ["Ge", 0.875, 0.125, 0.2214], ["Ge", 0.625, 0.875, 0.2214], ["Ge", 0.875, 0.625, 0.2214], ["Ge", 0.0, 0.25, 0.1771], ["Ge", 0.25, 0.0, 0.1771], ["Ge", 0.0, 0.75, 0.1771], ["Ge", 0.25, 0.5, 0.1771], ["Ge", 0.5, 0.25, 0.1771], ["Ge", 0.75, 0.0, 0.1771], ["Ge", 0.5, 0.75, 0.1771], ["Ge", 0.75, 0.5, 0.1771], ["Ge", 0.125, 0.125, 0.1328], ["Ge", 0.375, 0.375, 0.1328], ["Ge", 0.125, 0.625, 0.1328], ["Ge", 0.375, 0.875, 0.1328], ["Ge", 0.625, 0.125, 0.1328], ["Ge", 0.875, 0.375, 0.1328], ["Ge", 0.625, 0.625, 0.1328], ["Ge", 0.875, 0.875, 0.1328], ["Ge", 0.0042, 0.995, 0.0888], ["Ge", 0.2484, 0.2514, 0.0892], ["Ge", 0.9989, 0.5018, 0.0868], ["Ge", 0.2512, 0.7523, 0.0855], ["Ge", 0.501, 0.0029, 0.0875], ["Ge", 0.7549, 0.2419, 0.0897], ["Ge", 0.5053, 0.495, 0.088], ["Ge", 0.7467, 0.7503, 0.0865], ["Ge", 0.1217, 0.3717, 0.0433], ["Ge", 0.363, 0.1173, 0.0433], ["Ge", 0.1213, 0.8763, 0.0398], ["Ge", 0.3637, 0.6053, 0.0435], ["Ge", 0.6368, 0.3602, 0.0428], ["Ge", 0.8761, 0.1156, 0.0449], ["Ge", 0.6296, 0.8893, 0.0409], ["Ge", 0.8727, 0.6314, 0.0414], ["Ge", 0.0089, 0.227, 0.0044], ["Ge", 0.2186, 0.028, 0.9947], ["Ge", 0.9676, 0.7846, 0.9964], ["Ge", 0.2638, 0.469, 0.998], ["Ge", 0.4861, 0.2534, 0.0038], ["Ge", 0.7614, 0.0017, 0.9945], ["Ge", 0.4949, 0.6841, 0.9892], ["Ge", 0.7459, 0.5014, 0.0005], ["O", 0.3201, 0.2634, 0.7184], ["O", 0.6641, 0.928, 0.5651], ["O", 0.3277, 0.6554, 0.7784], ["O", 0.7433, 0.813, 0.4915], ["Al", 0.6494, 0.5893, 0.9243], ["Al", 0.9059, 0.3347, 0.5228], ["O", 0.2757, 0.9013, 0.6492], ["Al", 0.235, 0.3791, 0.739], ["Al", 0.615, 0.4259, 0.7744], ["O", 0.082, 0.5711, 0.5533], ["O", 0.1364, 0.3669, 0.5691], ["O", 0.6332, 0.7946, 0.8615], ["O", 0.3889, 0.8674, 0.8834], ["O", 0.8649, 0.4123, 0.5688], ["Al", 0.9851, 0.6054, 0.821], ["Al", 0.7594, 0.5188, 0.5995], ["Al", 0.5643, 0.1224, 0.6701], ["O", 0.288, 0.0879, 0.8646], ["O", 0.2246, 0.8756, 0.8051], ["O", 0.148, 0.1616, 0.4685], ["Al", 0.5186, 0.8922, 0.8535], ["Al", 0.6837, 0.413, 0.6908], ["Al", 0.1451, 0.9863, 0.7849], ["Al", 0.3618, 0.5405, 0.8164], ["Al", 0.1461, 0.4534, 0.5235], ["Al", 0.4286, 0.3772, 0.5243], ["Al", 0.4719, 0.3895, 0.628], ["Al", 0.5481, 0.9146, 0.6017], ["Al", 0.3656, 0.7856, 0.6225], ["O", 0.5146, 0.4979, 0.807], ["Al", 0.0292, 0.4767, 0.602], ["Al", 0.8339, 0.185, 0.686], ["O", 0.1172, 0.0776, 0.5784], ["O", 0.6704, 0.5555, 0.8697], ["O", 0.2306, 0.5178, 0.9492], ["Al", 0.089, 0.766, 0.9032], ["O", 0.9975, 0.3245, 0.6267], ["Al", 0.0197, 0.0172, 0.705], ["O", 0.0903, 0.358, 0.7536], ["O", 0.0151, 0.4119, 0.4914], ["O", 0.6664, 0.1293, 0.4627], ["O", 0.0559, 0.4065, 0.9095], ["O", 0.4559, 0.409, 0.5754], ["Al", 0.5982, 0.1287, 0.9146], ["O", 0.4847, 0.5049, 0.4954], ["O", 0.5675, 0.6933, 0.7087], ["Al", 0.7963, 0.8559, 0.706], ["O", 0.7396, 0.7137, 0.9311], ["Al", 0.6523, 0.2125, 0.5134], ["Al", 0.5487, 0.7935, 0.7471], ["O", 0.0347, 0.6473, 0.8722], ["Al", 0.9515, 0.8918, 0.6186], ["Al", 0.7638, 0.81, 0.8925], ["O", 0.2157, 0.1689, 0.6378], ["O", 0.9758, 0.1645, 0.7094], ["Al", 0.2876, 0.1916, 0.826], ["O", 0.3871, 0.8503, 0.7327], ["Al", 0.9574, 0.2899, 0.7435], ["O", 0.4811, 0.6744, 0.9337], ["Al", 0.4522, 0.2241, 0.747], ["O", 0.175, 0.7405, 0.711], ["O", 0.0351, 0.1524, 0.8795], ["O", 0.5205, 0.7458, 0.5277], ["Al", 0.8255, 0.6751, 0.6558], ["Al", 0.2701, 0.9659, 0.8954], ["O", 0.1171, 0.9149, 0.891], ["O", 0.5549, 0.0348, 0.8714], ["Al", 0.741, 0.0568, 0.5927], ["Al", 0.3764, 0.7167, 0.896], ["O", 0.6978, 0.0598, 0.9476], ["O", 0.8212, 0.1599, 0.6322], ["O", 0.4839, 0.8645, 0.8009], ["Al", 0.9861, 0.0602, 0.5476], ["O", 0.6323, 0.696, 0.7844], ["O", 0.7009, 0.1233, 0.6997], ["O", 0.8843, 0.9893, 0.5817], ["O", 0.5468, 0.474, 0.6642], ["O", 0.1539, 0.9746, 0.7281], ["O", 0.2894, 0.3009, 0.9061], ["O", 0.106, 0.5844, 0.7859], ["O", 0.6827, 0.5545, 0.5548], ["Al", 0.5429, 0.6422, 0.6599], ["Al", 0.994, 0.9973, 0.8709], ["O", 0.5215, 0.7911, 0.632], ["Al", 0.0982, 0.2364, 0.5949], ["Al", 0.2648, 0.5388, 0.6585], ["O", 0.043, 0.9831, 0.6522], ["O", 0.8138, 0.3521, 0.8817], ["Al", 0.346, 0.81, 0.7853], ["O", 0.3785, 0.6415, 0.6496], ["Al", 0.56, 0.1497, 0.8312], ["Al", 0.1386, 0.4372, 0.811], ["O", 0.0181, 0.0158, 0.8164], ["O", 0.5263, 0.9598, 0.4916], ["O", 0.1419, 0.5688, 0.6275], ["O", 0.5023, 0.2147, 0.9488], ["O", 0.3923, 0.374, 0.9834], ["O", 0.6923, 0.6235, 0.6377], ["Al", 0.7568, 0.6386, 0.7581], ["O", 0.872, 0.9097, 0.8808], ["O", 0.2851, 0.977, 0.9496], ["Al", 0.1398, 0.2752, 0.8955], ["O", 0.4287, 0.2044, 0.8025], ["O", 0.8585, 0.6457, 0.7976], ["O", 0.9823, 0.4474, 0.8273], ["O", 0.2761, 0.3731, 0.4993], ["O", 0.1202, 0.1447, 0.977], ["Al", 0.8487, 0.2977, 0.6085], ["O", 0.8377, 0.8296, 0.6497], ["O", 0.5152, 0.2667, 0.5047], ["O", 0.4723, 0.2329, 0.6476], ["O", 0.6479, 0.1073, 0.791], ["O", 0.9227, 0.2418, 0.7961], ["Al", 0.6221, 0.8674, 0.5181], ["O", 0.4974, 0.0944, 0.7198], ["O", 0.318, 0.3977, 0.6453], ["O", 0.6023, 0.2411, 0.873], ["O", 0.8723, 0.8994, 0.9787], ["O", 0.7172, 0.1753, 0.5594], ["O", 0.7839, 0.2982, 0.4904], ["Al", 0.6542, 0.3948, 0.8706], ["Al", 0.1384, 0.6817, 0.5863], ["Al", 0.8595, 0.3533, 0.8293], ["O", 0.2334, 0.5068, 0.8529], ["O", 0.5381, 0.8273, 0.0009], ["O", 0.9047, 0.5737, 0.6227], ["Al", 0.3731, 0.8006, 0.5379], ["O", 0.6366, 0.6229, 0.463], ["O", 0.8943, 0.9545, 0.7236], ["Al", 0.3202, 0.2533, 0.6633], ["Al", 0.1574, 0.5446, 0.9], ["O", 0.4077, 0.9068, 0.5779], ["Al", 0.2541, 0.8668, 0.7048], ["O", 0.4333, 0.6527, 0.8512], ["O", 0.2882, 0.7883, 0.4932], ["Al", 0.1781, 0.0176, 0.6263], ["O", 0.6617, 0.8988, 0.7312], ["O", 0.7091, 0.3735, 0.8142], ["O", 0.1845, 0.1356, 0.7883], ["O", 0.6167, 0.5813, 0.9835], ["O", 0.7887, 0.482, 0.9473], ["O", 0.5628, 0.3279, 0.7366], ["Al", 0.6397, 0.0473, 0.7434], ["O", 0.0559, 0.8044, 0.5958], ["O", 0.2889, 0.7241, 0.5771], ["O", 0.8203, 0.7023, 0.712], ["O", 0.229, 0.6978, 0.9046], ["O", 0.6096, 0.0377, 0.6281], ["Al", 0.5869, 0.6449, 0.8341], ["O", 0.74, 0.3873, 0.6357], ["O", 0.2307, 0.5127, 0.7115], ["O", 0.1581, 0.2909, 0.8381], ["O", 0.8255, 0.3263, 0.7109], ["Al", 0.9015, 0.3873, 0.9254], ["Al", 0.5895, 0.6073, 0.5191], ["Al", 0.4213, 0.346, 0.9266], ["O", 0.2903, 0.4176, 0.7867], ["O", 0.964, 0.2159, 0.5513], ["Al", 0.052, 0.1732, 0.8207], ["O", 0.9847, 0.0031, 0.4984], ["O", 0.1491, 0.5909, 0.4686], ["O", 0.0271, 0.7333, 0.9515], ["Al", 0.2018, 0.6323, 0.7465], ["O", 0.7022, 0.5024, 0.7377], ["O", 0.9175, 0.2916, 0.9667], ["O", 0.5472, 0.4303, 0.9126]]}, "structure_after_r2scan": {"lattice_angstrom": [[11.361, 0.0, 0.0], [0.0, 11.361, 0.0], [0.0, 0.0, 32.074]], "sites_fractional": [["Ge", 0.0508, 0.0433, 0.4504], ["Ge", 0.2487, 0.267, 0.4514], ["Ge", 0.0318, 0.509, 0.4429], ["Ge", 0.2324, 0.7253, 0.4471], ["Ge", 0.5426, 0.0281, 0.4435], ["Ge", 0.7556, 0.2394, 0.4364], ["Ge", 0.5209, 0.5203, 0.4398], ["Ge", 0.7315, 0.7436, 0.4429], ["Ge", 0.1366, 0.3764, 0.3971], ["Ge", 0.3828, 0.1352, 0.4076], ["Ge", 0.1316, 0.88, 0.405], ["Ge", 0.3768, 0.6325, 0.3993], ["Ge", 0.6289, 0.3746, 0.3978], ["Ge", 0.9017, 0.1237, 0.3999], ["Ge", 0.6306, 0.8817, 0.3962], ["Ge", 0.8807, 0.6291, 0.4047], ["Ge", 0.0067, 0.256, 0.353], ["Ge", 0.2594, 0.0045, 0.3577], ["Ge", 0.0041, 0.7573, 0.3573], ["Ge", 0.2568, 0.5053, 0.3535], ["Ge", 0.4983, 0.2498, 0.3552], ["Ge", 0.761, 0.0059, 0.3542], ["Ge", 0.5022, 0.7562, 0.3535], ["Ge", 0.7572, 0.5058, 0.3558], ["Ge", 0.125, 0.125, 0.3099], ["Ge", 0.375, 0.375, 0.3099], ["Ge", 0.125, 0.625, 0.3099], ["Ge", 0.375, 0.875, 0.3099], ["Ge", 0.625, 0.125, 0.3099], ["Ge", 0.875, 0.375, 0.3099], ["Ge", 0.625, 0.625, 0.3099], ["Ge", 0.875, 0.875, 0.3099], ["Ge", 0.0, 0.0, 0.2657], ["Ge", 0.25, 0.25, 0.2657], ["Ge", 0.0, 0.5, 0.2657], ["Ge", 0.25, 0.75, 0.2657], ["Ge", 0.5, 0.0, 0.2657], ["Ge", 0.75, 0.25, 0.2657], ["Ge", 0.5, 0.5, 0.2657], ["Ge", 0.75, 0.75, 0.2657], ["Ge", 0.125, 0.375, 0.2214], ["Ge", 0.375, 0.125, 0.2214], ["Ge", 0.125, 0.875, 0.2214], ["Ge", 0.375, 0.625, 0.2214], ["Ge", 0.625, 0.375, 0.2214], ["Ge", 0.875, 0.125, 0.2214], ["Ge", 0.625, 0.875, 0.2214], ["Ge", 0.875, 0.625, 0.2214], ["Ge", 0.0, 0.25, 0.1771], ["Ge", 0.25, 0.0, 0.1771], ["Ge", 0.0, 0.75, 0.1771], ["Ge", 0.25, 0.5, 0.1771], ["Ge", 0.5, 0.25, 0.1771], ["Ge", 0.75, 0.0, 0.1771], ["Ge", 0.5, 0.75, 0.1771], ["Ge", 0.75, 0.5, 0.1771], ["Ge", 0.125, 0.125, 0.1328], ["Ge", 0.375, 0.375, 0.1328], ["Ge", 0.125, 0.625, 0.1328], ["Ge", 0.375, 0.875, 0.1328], ["Ge", 0.625, 0.125, 0.1328], ["Ge", 0.875, 0.375, 0.1328], ["Ge", 0.625, 0.625, 0.1328], ["Ge", 0.875, 0.875, 0.1328], ["Ge", 0.9994, 0.9976, 0.0882], ["Ge", 0.2471, 0.2521, 0.0885], ["Ge", 0.9983, 0.505, 0.0863], ["Ge", 0.2467, 0.7532, 0.085], ["Ge", 0.4967, 0.0012, 0.0872], ["Ge", 0.753, 0.2457, 0.0888], ["Ge", 0.5021, 0.4952, 0.087], ["Ge", 0.7441, 0.7531, 0.0865], ["Ge", 0.1173, 0.369, 0.0431], ["Ge", 0.3588, 0.1168, 0.0436], ["Ge", 0.1161, 0.8791, 0.0393], ["Ge", 0.3626, 0.6088, 0.043], ["Ge", 0.6305, 0.363, 0.0428], ["Ge", 0.8704, 0.1178, 0.0443], ["Ge", 0.6247, 0.8875, 0.0398], ["Ge", 0.8721, 0.6337, 0.0412], ["Ge", 0.005, 0.228, 0.0022], ["Ge", 0.2158, 0.0287, 0.9938], ["Ge", 0.962, 0.7862, 0.9952], ["Ge", 0.2573, 0.4685, 0.9972], ["Ge", 0.4799, 0.251, 0.0032], ["Ge", 0.7558, 0.001, 0.9929], ["Ge", 0.49, 0.6823, 0.9884], ["Ge", 0.7439, 0.5033, 0.0005], ["O", 0.3085, 0.2571, 0.717], ["O", 0.6515, 0.9319, 0.5643], ["O", 0.3149, 0.6514, 0.7781], ["O", 0.7386, 0.8102, 0.4918], ["Al", 0.6383, 0.5791, 0.924], ["Al", 0.9035, 0.3336, 0.5215], ["O", 0.2628, 0.8972, 0.6485], ["Al", 0.2222, 0.3735, 0.7373], ["Al", 0.605, 0.4221, 0.7735], ["O", 0.0744, 0.5623, 0.5519], ["O", 0.1299, 0.3576, 0.5705], ["O", 0.624, 0.791, 0.8601], ["O", 0.3777, 0.8614, 0.8826], ["O", 0.8609, 0.4085, 0.5672], ["Al", 0.9725, 0.5999, 0.8195], ["Al", 0.7495, 0.5121, 0.5991], ["Al", 0.5557, 0.1239, 0.6686], ["O", 0.2803, 0.0853, 0.8639], ["O", 0.2094, 0.8651, 0.8048], ["O", 0.1407, 0.163, 0.4702], ["Al", 0.5068, 0.888, 0.8522], ["Al", 0.6723, 0.4085, 0.6901], ["Al", 0.1322, 0.9768, 0.7837], ["Al", 0.3504, 0.5357, 0.8156], ["Al", 0.1415, 0.4424, 0.5253], ["Al", 0.4232, 0.3776, 0.5233], ["Al", 0.4576, 0.3877, 0.6268], ["Al", 0.5373, 0.9106, 0.6006], ["Al", 0.3522, 0.7811, 0.6211], ["O", 0.5039, 0.4926, 0.8061], ["Al", 0.0153, 0.4681, 0.6012], ["Al", 0.8261, 0.1812, 0.6841], ["O", 0.1069, 0.0696, 0.578], ["O", 0.6614, 0.5519, 0.8683], ["O", 0.2238, 0.5094, 0.9475], ["Al", 0.0763, 0.7593, 0.9015], ["O", 0.983, 0.3162, 0.6253], ["Al", 0.0067, 0.0101, 0.7035], ["O", 0.0779, 0.3512, 0.7534], ["O", 0.0134, 0.4108, 0.4911], ["O", 0.6645, 0.1269, 0.4642], ["O", 0.0478, 0.402, 0.9075], ["O", 0.4441, 0.4107, 0.5746], ["Al", 0.5885, 0.1246, 0.9134], ["O", 0.4771, 0.506, 0.4949], ["O", 0.5518, 0.6884, 0.7078], ["Al", 0.7821, 0.852, 0.7032], ["O", 0.728, 0.7068, 0.9292], ["Al", 0.6505, 0.2161, 0.5137], ["Al", 0.5342, 0.7897, 0.7465], ["O", 0.0227, 0.6413, 0.8705], ["Al", 0.9416, 0.8868, 0.6166], ["Al", 0.7529, 0.8036, 0.8906], ["O", 0.2012, 0.1626, 0.6372], ["O", 0.967, 0.1601, 0.7086], ["Al", 0.2752, 0.1839, 0.8239], ["O", 0.3714, 0.8449, 0.732], ["Al", 0.9444, 0.2836, 0.7423], ["O", 0.4701, 0.6688, 0.9339], ["Al", 0.4418, 0.2201, 0.7452], ["O", 0.1598, 0.7324, 0.7095], ["O", 0.0255, 0.1464, 0.8777], ["O", 0.5153, 0.743, 0.5285], ["Al", 0.8168, 0.6689, 0.6544], ["Al", 0.2614, 0.964, 0.8948], ["O", 0.111, 0.9081, 0.8902], ["O", 0.5436, 0.0312, 0.8697], ["Al", 0.7326, 0.0534, 0.5921], ["Al", 0.3653, 0.7103, 0.8957], ["O", 0.6889, 0.0541, 0.9464], ["O", 0.8144, 0.1483, 0.631], ["O", 0.472, 0.8606, 0.7995], ["Al", 0.9783, 0.0538, 0.5461], ["O", 0.6202, 0.6934, 0.7829], ["O", 0.6896, 0.1238, 0.6983], ["O", 0.875, 0.9824, 0.5794], ["O", 0.538, 0.4691, 0.6635], ["O", 0.1384, 0.9664, 0.7275], ["O", 0.2835, 0.2974, 0.9057], ["O", 0.0923, 0.578, 0.7844], ["O", 0.6767, 0.5491, 0.5535], ["Al", 0.5321, 0.6403, 0.6586], ["Al", 0.9877, 0.9876, 0.8701], ["O", 0.5095, 0.7851, 0.6296], ["Al", 0.0868, 0.2272, 0.5951], ["Al", 0.2513, 0.5362, 0.6579], ["O", 0.031, 0.9774, 0.6505], ["O", 0.8056, 0.3464, 0.881], ["Al", 0.3328, 0.8054, 0.7847], ["O", 0.3624, 0.6403, 0.6489], ["Al", 0.5506, 0.1444, 0.8298], ["Al", 0.1285, 0.4301, 0.8097], ["O", 0.0053, 0.0084, 0.8149], ["O", 0.518, 0.9577, 0.4909], ["O", 0.1282, 0.5632, 0.6269], ["O", 0.4951, 0.2085, 0.9478], ["O", 0.3856, 0.3713, 0.9829], ["O", 0.682, 0.618, 0.636], ["Al", 0.745, 0.6354, 0.7561], ["O", 0.8712, 0.8935, 0.8812], ["O", 0.2812, 0.978, 0.9488], ["Al", 0.1348, 0.2719, 0.8932], ["O", 0.4198, 0.1969, 0.801], ["O", 0.8467, 0.6424, 0.7957], ["O", 0.9704, 0.4433, 0.826], ["O", 0.2711, 0.3715, 0.501], ["O", 0.1141, 0.1403, 0.9755], ["Al", 0.8337, 0.285, 0.6037], ["O", 0.8266, 0.8267, 0.6476], ["O", 0.5114, 0.2657, 0.506], ["O", 0.4615, 0.2325, 0.647], ["O", 0.6372, 0.0989, 0.79], ["O", 0.915, 0.2368, 0.7958], ["Al", 0.6156, 0.8654, 0.5171], ["O", 0.4856, 0.0905, 0.7178], ["O", 0.3065, 0.3934, 0.6447], ["O", 0.5932, 0.2372, 0.8719], ["O", 0.8674, 0.9008, 0.9768], ["O", 0.7128, 0.1842, 0.5619], ["O", 0.7786, 0.2989, 0.4899], ["Al", 0.6474, 0.3901, 0.8699], ["Al", 0.1272, 0.6734, 0.5853], ["Al", 0.8495, 0.3494, 0.8278], ["O", 0.2226, 0.5022, 0.8508], ["O", 0.5362, 0.8262, 0.9987], ["O", 0.8926, 0.5672, 0.6218], ["Al", 0.3647, 0.7952, 0.5376], ["O", 0.6325, 0.6222, 0.4623], ["O", 0.8782, 0.9527, 0.7208], ["Al", 0.3084, 0.2472, 0.6617], ["Al", 0.1493, 0.5385, 0.8981], ["O", 0.3963, 0.9025, 0.5769], ["Al", 0.2391, 0.8587, 0.7037], ["O", 0.4245, 0.6458, 0.8509], ["O", 0.2871, 0.7917, 0.4917], ["Al", 0.1672, 0.0091, 0.6253], ["O", 0.647, 0.8956, 0.7287], ["O", 0.7007, 0.3715, 0.8133], ["O", 0.1731, 0.1263, 0.7877], ["O", 0.6107, 0.5786, 0.983], ["O", 0.7818, 0.4785, 0.9471], ["O", 0.5547, 0.3226, 0.7349], ["Al", 0.6281, 0.0448, 0.7413], ["O", 0.0456, 0.7979, 0.5947], ["O", 0.2761, 0.7184, 0.5758], ["O", 0.8067, 0.6985, 0.7097], ["O", 0.2165, 0.69, 0.9037], ["O", 0.5975, 0.0311, 0.6282], ["Al", 0.5769, 0.6393, 0.833], ["O", 0.7303, 0.3786, 0.6336], ["O", 0.2198, 0.5062, 0.7104], ["O", 0.148, 0.2841, 0.8366], ["O", 0.8169, 0.3206, 0.7099], ["Al", 0.8949, 0.3837, 0.9241], ["Al", 0.5843, 0.6055, 0.5183], ["Al", 0.4157, 0.342, 0.9269], ["O", 0.2796, 0.4118, 0.7853], ["O", 0.9531, 0.2083, 0.5501], ["Al", 0.04, 0.1653, 0.8201], ["O", 0.9825, 0.9982, 0.4963], ["O", 0.1466, 0.5977, 0.4661], ["O", 0.02, 0.7271, 0.9505], ["Al", 0.188, 0.626, 0.7456], ["O", 0.6944, 0.498, 0.7364], ["O", 0.911, 0.2835, 0.9644], ["O", 0.5414, 0.429, 0.9133]]}, "definitions": "The barrier for holes is the channel's valence edge less the insulator's, and that for electrons is the insulator's conduction edge less the channel's. By our own rule, the glass's valence edge passes over one filled level for every 20 anions, which in oxides usually puts it 0.2 to 0.7 eV under the highest, and with nitrogen can put it further. Its conduction edge passes over up to as many empty levels that are spread over fewer than ten atoms.", "run_times": ["r²SCAN and HSE06 on the channel's crystal in our DFT code (8 atoms): 44 s on 16 vCPUs (Intel Xeon).", "melt, quench and vibrations of the glass with PET-MAD, 6 runs (125 atoms): 1,840 to 2,189 s each on 4 vCPUs (Intel Xeon).", "r²SCAN relaxation of the glass in our DFT code, 6 runs (125 atoms): 111 to 282 s each on 16 vCPUs (AMD EPYC, Intel Xeon).", "levels of the glass in our DFT code, once with HSE06 and twice with dielectric-dependent PBE0, 6 runs (125 atoms): 141 to 354 s each on 16 vCPUs (AMD EPYC, Intel Xeon).", "melt and quench of the insulator on the channel with PET-MAD, 10 runs (254 atoms): 666 to 2,299 s each on 16 vCPUs (AMD EPYC, Intel Xeon).", "r²SCAN dynamics of the stack in our DFT code, 390 runs (254 atoms): 578 to 5,169 s each on 16 vCPUs (AMD EPYC, Intel Xeon).", "r²SCAN relaxation of the stack in our DFT code, 20 runs (254 atoms): 151 to 1,017 s each on 16 vCPUs (AMD EPYC, Intel Xeon)."]}